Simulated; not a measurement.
{"property": "formation energy and charge levels of a defect in a 2D semiconductor or insulator", "host": "monolayer SnS₂ (1T)", "formula": "SnS2", "defect": "an interstitial of C inside the layer", "symbol": "C_i", "series": ["Interstitials in monolayer SnS₂, with what is put in changing", "Monolayers with C as an interstitial, with the host changing"], "method": "Plane-wave PAW DFT in our DFT code, on a free-standing monolayer that repeats only in its plane, with no symmetry and no vibrations. r²SCAN+rVV10 made 95 rough relaxations in a cell of 36 sites at one k-point, from different sites, remade bonds, random moves and net spins, and from the lowest neutral shapes among 120 relaxations in the learned potential PET-MAD and in another. r²SCAN+rVV10 relaxed the lowest few at each charge in the main cell of 108 sites at Γ, and HSE06, which has no dispersion here, relaxed the lowest few of those, and each charge's shape at the next. r²SCAN+rVV10 also tried HSE06's lowest. rev-vdW-DF2 relaxed only r²SCAN+rVV10's lowest, or failing that HSE06's. Each of these three functionals has its own lattice, which is held. Forces were brought under 0.025 eV/Å. The charges from −2 to +2 were tried. The screened hybrid is a single point on HSE06's structure. It is r²SCAN with a share of exact exchange that follows the sheet's calculated screening, from 13% at short range to 100% at long range. Spin–orbit coupling is only in the values that name it, which are single points with any moment along the normal. Each listed charge's lowest state in the main cell was tested by our DFT code's search for lower electronic states. A charged cell is corrected to a lone defect by our own form of the dielectric-slab correction (after Komsa and others, Phys. Rev. X 4, 031044), with r²SCAN+rVV10's static polarisabilities and the far atoms' potentials.", "lab_check_and_known_error": "This kind missed its lab check for levels, sites and ionisation energies, and passed it for the type of doping. The levels were measured by tunnelling in Mo and W dichalcogenides on substrates, while these sheets are free, and are themselves uncertain by 0.1 to 0.35 eV. With spin–orbit shifts added, HSE06's one-electron levels missed 21 measured depths by 0.30 eV on average (14% of the gap, against a mark of 10%), mostly by being shallower, and ordered 87% of clearly different pairs rightly. Its charge transition levels missed 12 by 0.29 eV (15%), the screened hybrid's by 0.27 (14%), and both ordered only 55% rightly. HSE06 had the measured type of doping in 24 of 26 cases, and the site, shape or spin in 10 of 14, some of them measured on thicker crystals, and two hosts' ionisation energies missed by 3% on average. Before doubtful measurements were set aside those were 25 of 29, 10 of 15 and, for three hosts, 6%. No formation energy was checked against a measurement. In r²SCAN+rVV10, and mostly in Mo and W dichalcogenides, a cell about twice as large moved formation energies and levels by 0.02 eV on average (under 1% of the mean energy or gap), though a shallow carrier's can move by 0.2. In that functional VASP repeated 49 formation energies to 0.02 eV on average (0.7% of their mean size), and 99 levels to under 0.01 eV (0.3% of the gap). In 59 cases from across this kind, a search with three times the starts found an HSE06 state that was over 0.1 eV lower (4% of a typical gap) at 10 of 195 charges, by up to 0.85 eV, though at none in a Mo or W dichalcogenide.", "definitions": "A defect counts as named while its guests stay near their sites and no other atom leaves its own by most of a bond. Other defects of the same atoms, such as swaps, weren't searched in full. Charge transition levels are thermodynamic, between the lowest shapes and spins found at each charge, and include the weakly screened energy of charging a sheet in vacuum. Of the band gaps, only the screened hybrid's and G₀W₀'s have that energy too, so a level just beyond another method's edge (a negative depth) can be inside a free sheet's gap. The screened hybrid's depths can be a few tenths of an eV too large, as its gap is mostly wider than G₀W₀'s and lacks spin–orbit coupling. A substrate or a dielectric would narrow the gap, and make donors and acceptors shallower. A carrier spreads over the cell if its mean weight on the outer half of the atoms is over 60% of that on all. A charge that is only such a carrier isn't counted, and a method that doesn't hold a charge has no value for its levels. A defect that is positive at mid-gap acts as a donor, and one that is negative as an acceptor, while a neutral one may still be a deep trap. There two charges are given where a level lies within 0.1 eV, and a neutral defect's spread carrier counts as given up. The screening length is 2π times the in-plane polarisability. One-electron levels are Kohn–Sham eigenvalues above that method's valence band, aligned by the far atoms with no charge correction. They're among the ten bands on either side of the last filled one, less those that spread over the cell. Without spin or spin–orbit coupling each holds two electrons. HSE06's solid reservoirs have r²SCAN+rVV10's cells, which are scaled to its own minimum unless they hold layers, chains or molecules. In a limit that is rich in one of the host's elements, the monolayer sets the other's, and no further compound is considered. A method in which the monolayer is unstable against its elements has no such limits. Heights count from the bent sheet, and nearest atoms are in Å from the defect's middle, with z along the normal. Moments are Hirshfeld's. A small v is a vacancy.", "notes": ["In HSE06 and r²SCAN+rVV10 neutral C_i is metastable, since the same atoms are lower as another defect, which is described at the end. No barrier between them was calculated, and no other neutral value is of that form.", "C_i(0) is counted, in r²SCAN+rVV10 and the runs that start from it, with another shape. There: One Sn lies 1.27 Å along the normal from a site of Sn, with 1 C at 2.16 Å and 3 S at 2.39 (×2) and 2.41 Å. From it, that site's other neighbours are 3 S at 3.22 and 3.27 (×2) Å. One C lies 0.89 Å along the normal from a site of Sn, with 3 S at 1.83 (×2) and 1.85 Å and 1 Sn at 2.16 Å. Around a taken site of Sn, S–S has closed from 3.66 to 2.98 Å and S–S has closed from 3.66 to 3.03 Å (×2). The sheet bends by 0.2 Å across the cell.", "In HSE06 the charge -1 is stable over less than 0.15 eV, which is within the method's error.", "In the screened hybrid the charge -2 is stable over less than 0.15 eV, which is within the method's error."], "host_values": {"lattice_constants_Å": {"HSE06": [3.66], "r²SCAN+rVV10": [3.655], "rev-vdW-DF2": [3.683]}, "bonds_in_HSE06_Å": {"Sn–S": [2.56]}, "band_gap_eV": {"HSE06": 2.52, "screened hybrid": 3.58, "r²SCAN+rVV10": 1.95, "rev-vdW-DF2": 1.48, "r²SCAN+rVV10 with spin–orbit coupling": 1.96, "G₀W₀ from r²SCAN, on HSE06's structure": 3.38}, "valence_band_from_the_vacuum_eV": {"HSE06": -7.44, "screened hybrid": -8.03, "r²SCAN+rVV10": -7.11, "rev-vdW-DF2": -6.95, "r²SCAN+rVV10 with spin–orbit coupling": -7.11}, "static_screening_length_in_r²SCAN+rVV10_Å": 46.2, "carriers_trapped_by_the_perfect_sheet": {"about": "In the same cells and methods, the sheet with no defect was searched for a pair of holes or of electrons that traps itself, from joined atoms and broken bonds, and in HSE06 for a single carrier, from a few distortions. A positive depth means that they are lower trapped than in the band, and a negative one that the state is metastable. No barrier to trapping was calculated, and none of this was checked against a measurement.", "states": [{"carriers": "two holes", "structure_in_HSE06": "Of the host's atoms, these have drawn together: S–S from 3.66 to 2.11 Å. Of the host's atoms, these have drawn apart: S–Sn from 2.56 to 3.73 Å and S–Sn from 2.56 to 3.74 Å. The sheet bends by 0.2 Å across the cell.", "transition": "(+2/0)", "above_the_valence_band_eV": {"HSE06": 0.08, "screened hybrid": 0.51, "r²SCAN+rVV10": -0.37}}]}, "formation_energy_eV_per_formula_unit": {"HSE06": -1.36, "r²SCAN+rVV10": -1.38, "rev-vdW-DF2": -1.11}}, "formation_energy_when_neutral_eV": {"caution": "Some of these results are doubtful; see the notes after them.", "from graphite": {"HSE06": 3.87, "r²SCAN+rVV10": 3.86, "rev-vdW-DF2": 3.0}, "notes_on_the_results": {"caution": ["The defect overlaps its images, so this value depends on the cell's size. In r²SCAN+rVV10 it moves by +0.28 eV from Γ to the zone's boundary. At the charge 0, r²SCAN+rVV10 has another shape or spin than HSE06, and rev-vdW-DF2 starts from that. At the charge 0 the same atoms were 0.5 eV lower as another defect, in HSE06, which isn't counted."]}}, "energy_released_as_the_free_neutral_atom_joins_the_sheet_eV": {"HSE06": 3.82, "r²SCAN+rVV10": 3.85, "rev-vdW-DF2": 4.81}, "charge_with_the_Fermi_level_at_mid_gap": {"HSE06": "+2 or +1", "screened hybrid": "+2 or +1", "r²SCAN+rVV10": "+1", "rev-vdW-DF2": "+1"}, "charges_stable_within_the_gap": {"HSE06": [2, 1, 0, -1], "screened hybrid": [2, 1, 0, -1, -2]}, "charge_transition_levels": [{"transition": "(+2/+1)", "from_the_vacuum_eV": {"HSE06": -6.13, "screened hybrid": -6.15, "r²SCAN+rVV10": -6.31, "rev-vdW-DF2": -6.58, "r²SCAN+rVV10 with spin–orbit coupling": -6.31}, "above_the_valence_band_eV": {"HSE06": 1.31, "screened hybrid": 1.87, "r²SCAN+rVV10": 0.8, "rev-vdW-DF2": 0.37, "r²SCAN+rVV10 with spin–orbit coupling": 0.8}, "below_the_conduction_band_eV": {"HSE06": 1.22, "screened hybrid": 1.71, "r²SCAN+rVV10": 1.15, "rev-vdW-DF2": 1.12, "r²SCAN+rVV10 with spin–orbit coupling": 1.15}}, {"transition": "(+1/0)", "caution": "Some of these results are doubtful; see the notes after them.", "from_the_vacuum_eV": {"HSE06": -5.72, "screened hybrid": -5.88, "r²SCAN+rVV10": -5.72, "rev-vdW-DF2": -6.0, "r²SCAN+rVV10 with spin–orbit coupling": -5.71}, "above_the_valence_band_eV": {"HSE06": 1.72, "screened hybrid": 2.15, "r²SCAN+rVV10": 1.4, "rev-vdW-DF2": 0.95, "r²SCAN+rVV10 with spin–orbit coupling": 1.4}, "below_the_conduction_band_eV": {"HSE06": 0.81, "screened hybrid": 1.43, "r²SCAN+rVV10": 0.56, "rev-vdW-DF2": 0.54, "r²SCAN+rVV10 with spin–orbit coupling": 0.56}, "notes_on_the_results": {"caution": ["The defect overlaps its images, so this value depends on the cell's size. In r²SCAN+rVV10 it moves by +0.22 eV from Γ to the zone's boundary. At the charge 0, r²SCAN+rVV10 has another shape or spin than HSE06, and rev-vdW-DF2 starts from that. At the charge 0 the same atoms were 0.5 eV lower as another defect, in HSE06, which isn't counted."]}}, {"transition": "(0/-1)", "caution": "Some of these results are doubtful; see the notes after them.", "from_the_vacuum_eV": {"HSE06": -4.96, "screened hybrid": -5.04, "r²SCAN+rVV10": -5.03, "rev-vdW-DF2": -4.91, "r²SCAN+rVV10 with spin–orbit coupling": -5.03}, "above_the_valence_band_eV": {"HSE06": 2.49, "screened hybrid": 2.99, "r²SCAN+rVV10": 2.09, "rev-vdW-DF2": 2.04, "r²SCAN+rVV10 with spin–orbit coupling": 2.09}, "below_the_conduction_band_eV": {"HSE06": 0.04, "screened hybrid": 0.59, "r²SCAN+rVV10": -0.13, "rev-vdW-DF2": -0.56, "r²SCAN+rVV10 with spin–orbit coupling": -0.13}, "notes_on_the_results": {"caution": ["The defect overlaps its images, so this value depends on the cell's size. In r²SCAN+rVV10 it moves by -0.19 eV from Γ to the zone's boundary. At the charge 0, r²SCAN+rVV10 has another shape or spin than HSE06, and rev-vdW-DF2 starts from that. At the charge 0 the same atoms were 0.5 eV lower as another defect, in HSE06, which isn't counted. At the charge -1 the same atoms were 1.0 eV lower as another defect, in r²SCAN+rVV10's rough search, which isn't counted."]}}, {"transition": "(-1/-2)", "caution": "Some of these results are doubtful; see the notes after them.", "from_the_vacuum_eV": {"HSE06": -4.52, "screened hybrid": -4.52, "r²SCAN+rVV10": -4.5, "rev-vdW-DF2": -4.77, "r²SCAN+rVV10 with spin–orbit coupling": -4.49}, "above_the_valence_band_eV": {"HSE06": 2.92, "screened hybrid": 3.51, "r²SCAN+rVV10": 2.62, "rev-vdW-DF2": 2.18, "r²SCAN+rVV10 with spin–orbit coupling": 2.62}, "below_the_conduction_band_eV": {"HSE06": -0.4, "screened hybrid": 0.08, "r²SCAN+rVV10": -0.66, "rev-vdW-DF2": -0.7, "r²SCAN+rVV10 with spin–orbit coupling": -0.66}, "notes_on_the_results": {"caution": ["At the charge -1 the same atoms were 1.0 eV lower as another defect, in r²SCAN+rVV10's rough search, which isn't counted. At the charge -2 the same atoms were 1.0 eV lower as another defect, in r²SCAN+rVV10's rough search, which isn't counted."]}}], "agreement_of_the_methods": "HSE06, r²SCAN+rVV10 and rev-vdW-DF2 agree on the sign of the formation energy from the elements, and span 0.87 eV, or 22% of the largest. HSE06, screened hybrid, r²SCAN+rVV10 and rev-vdW-DF2 agree on its charge at mid-gap, though a level lies close to there. From the vacuum, the 4 functionals' (+2/+1) levels span 0.45 eV, or 18% of HSE06's gap. From the vacuum, the 4 functionals' (+1/0) levels span 0.28 eV, or 11% of HSE06's gap. From the vacuum, the 4 functionals' (0/-1) levels span 0.13 eV, or 5% of HSE06's gap. From the vacuum, the 4 functionals' (-1/-2) levels span 0.27 eV, or 11% of HSE06's gap.", "states": [{"charge": 2, "method": "HSE06", "net_spin_μB": 0, "structure": "One Sn lies 1.28 Å along the normal from a site of Sn, with 1 C at 2.15 Å and 3 S at 2.40 Å. From it, that site's other neighbours are 3 S at 3.24 Å. One C lies 0.87 Å along the normal from a site of Sn, with 3 S at 1.84 Å and 1 Sn at 2.15 Å. Around a taken site of Sn, S–S has closed from 3.66 to 3.02 Å (×3). The sheet bends by 0.3 Å across the cell.", "Bader_charges_e": ["Sn +1.63", "C -0.54"], "one_electron_levels_in_the_gap_eV": {"HSE06": ["2.32 (×2): empty, 64% on S, 35% on Sn"], "r²SCAN+rVV10 with spin–orbit coupling": ["1.74 (×4): empty"]}, "charge_correction_eV": 2.43, "nearest_atoms": ["Sn 0.00 0.00 -1.49", "C 0.00 0.00 0.65", "S 0.00 1.74 1.23", "S -1.51 -0.87 1.23", "S 1.51 -0.87 1.24", "S 2.04 1.18 -1.95", "S 0.00 -2.36 -1.94", "S -2.04 1.18 -1.94", "Sn -3.68 0.02 -0.19", "Sn 3.68 0.02 -0.19", "Sn -1.82 -3.20 -0.19", "Sn -1.86 3.17 -0.19", "Sn 1.82 -3.20 -0.19", "Sn 1.85 3.18 -0.19"]}, {"charge": 1, "method": "HSE06", "net_spin_μB": 1, "structure": "One Sn lies 1.27 Å along the normal from a site of Sn, with 1 C at 2.15 Å and 3 S at 2.39 Å. From it, that site's other neighbours are 3 S at 3.22 and 3.25 (×2) Å. One C lies 0.88 Å along the normal from a site of Sn, with 3 S at 1.83 Å and 1 Sn at 2.15 Å. Around a taken site of Sn, S–S has closed from 3.66 to 2.99 Å and S–S has closed from 3.66 to 3.02 Å (×2). The sheet bends by 0.2 Å across the cell.", "largest_moments_μB": ["Sn 0.08", "Sn 0.08"], "Bader_charges_e": ["Sn +1.62", "C -0.54"], "one_electron_levels_in_the_gap_eV": {"HSE06": ["2.08: up, filled, 64% on S, 35% on Sn", "2.31: down, empty, 64% on S, 35% on Sn"], "r²SCAN+rVV10 with spin–orbit coupling": ["1.66: filled", "1.74: empty", "1.77: empty"]}, "charge_correction_eV": 0.64, "nearest_atoms": ["Sn 0.02 -0.01 -1.49", "C -0.02 0.01 0.66", "S -0.02 1.74 1.25", "S -1.52 -0.85 1.25", "S 1.50 -0.87 1.24", "S 2.04 1.16 -1.95", "S 0.02 -2.35 -1.95", "S -2.03 1.17 -1.95", "Sn -1.84 3.17 -0.19", "Sn 1.80 -3.19 -0.18", "Sn 3.67 0.04 -0.18", "Sn -3.67 0.01 -0.19", "Sn 1.86 3.19 -0.16", "Sn -1.83 -3.20 -0.16"], "next_states_found": [{"higher_by_eV": {"HSE06": 0.07}, "net_spin_μB": 1, "structure": "One Sn lies 1.62 Å along the normal from a site of Sn, with 1 C at 2.25 Å and 3 S at 2.55 Å. From it, that site's other neighbours are 3 S at 3.40 Å. One C lies 0.63 Å along the normal from a site of Sn, with 3 S at 1.84 Å and 1 Sn at 2.25 Å. Around a taken site of Sn, S–S has closed from 3.66 to 2.96 Å (×3). The sheet bends by 0.3 Å across the cell."}, {"higher_by_eV": {"HSE06": 0.54}, "net_spin_μB": 1, "structure": "One S lies 0.33 Å outwards and 1.04 Å sideways from a site of S, with 1 C at 1.77 Å and 2 Sn at 2.66 and 2.88 Å. From it, that site's other neighbours are 1 Sn at 3.94 Å. One C lies 1.14 Å from the sheet's middle plane, bridging two atoms, with 2 S at 1.70 and 1.77 Å and 2 Sn at 2.29 and 2.34 Å. Of the host's atoms, these have drawn apart: S–Sn from 2.56 to 3.32 Å and S–Sn from 2.56 to 3.37 Å. The sheet bends by 0.3 Å across the cell."}]}, {"charge": 0, "method": "HSE06", "net_spin_μB": 0, "structure": "One C lies 1.00 Å from the sheet's middle plane, bridging two atoms, with 2 S at 1.75 and 1.81 Å and 2 Sn at 2.17 and 2.30 Å. Of the host's atoms, these have drawn apart: S–Sn from 2.56 to 3.31 Å (×2) and S–Sn from 2.56 to 3.76 Å. The sheet bends by 0.3 Å across the cell.", "Bader_charges_e": ["C -0.79"], "one_electron_levels_in_the_gap_eV": {"HSE06": ["0.13: filled, 90% on S, 8% on Sn", "0.27: filled, 82% on S, 10% on C, 8% on Sn", "1.18: filled, 72% on S, 17% on Sn, 11% on C"], "r²SCAN+rVV10 with spin–orbit coupling": ["1.64 (×2): filled"]}, "nearest_atoms": ["C 0.00 0.00 -0.93", "S -1.23 -0.66 -1.98", "S 1.00 1.35 -1.62", "Sn -0.76 1.11 0.78", "Sn 1.18 -1.73 0.01", "S 1.38 0.24 1.87", "Sn 2.94 1.14 0.05", "Sn -2.64 -1.89 -0.26", "S 3.20 -0.93 -1.42", "S -2.50 2.27 -1.15", "S -0.81 -2.83 1.22", "S -2.78 0.01 1.60"], "next_states_found": [{"higher_by_eV": {"HSE06": 0.17}, "net_spin_μB": 0, "structure": "One Sn lies 1.26 Å along the normal from a site of Sn, with 1 C at 2.15 Å and 3 S at 2.38 (×2) and 2.40 Å. From it, that site's other neighbours are 3 S at 3.19 and 3.25 (×2) Å. One C lies 0.89 Å along the normal from a site of Sn, with 3 S at 1.82 (×2) and 1.84 Å and 1 Sn at 2.15 Å. Around a taken site of Sn, S–S has closed from 3.66 to 2.94 Å and S–S has closed from 3.66 to 3.02 Å (×2). The sheet bends by 0.2 Å across the cell."}, {"higher_by_eV": {"HSE06": 0.23}, "net_spin_μB": 2, "structure": "One Sn lies 1.27 Å along the normal from a site of Sn, with 1 C at 2.15 Å and 3 S at 2.39 Å. From it, that site's other neighbours are 3 S at 3.23 Å. One C lies 0.88 Å along the normal from a site of Sn, with 3 S at 1.82 Å and 1 Sn at 2.15 Å. Around a taken site of Sn, S–S has closed from 3.66 to 2.99 Å (×3). The sheet bends by 0.2 Å across the cell."}]}, {"charge": -1, "method": "HSE06", "net_spin_μB": 1, "structure": "One C lies 0.96 Å from the sheet's middle plane, bridging two atoms, with 2 S at 1.75 and 1.81 Å and 2 Sn at 2.18 and 2.30 Å. Of the host's atoms, these have drawn apart: S–Sn from 2.56 to 3.29 Å, S–Sn from 2.56 to 3.33 Å and S–Sn from 2.56 to 3.40 Å. The sheet bends by 0.2 Å across the cell.", "largest_moments_μB": ["Sn 0.28", "S 0.14", "S 0.14", "S 0.11", "S 0.10"], "Bader_charges_e": ["C -0.79"], "one_electron_levels_in_the_gap_eV": {"HSE06": ["0.15: up, filled, 91% on S, 8% on Sn", "0.25: up, filled, 82% on S, 10% on C, 8% on Sn", "1.06: up, filled, 72% on S, 19% on Sn, 9% on C", "1.67: up, filled, 66% on S, 32% on Sn", "0.17: down, filled, 90% on S, 8% on Sn", "0.27: down, filled, 82% on S, 10% on C, 8% on Sn", "1.15: down, filled, 72% on S, 17% on Sn, 11% on C", "2.40: down, empty, 65% on S, 35% on Sn"], "r²SCAN+rVV10 with spin–orbit coupling": ["0.15 (×2): filled", "0.26 (×2): filled", "1.00: filled", "1.07: filled", "1.52: filled"]}, "charge_correction_eV": 0.59, "nearest_atoms": ["C 0.00 0.00 -0.88", "S -1.21 -0.69 -1.94", "S 1.02 1.33 -1.56", "Sn -0.78 1.13 0.82", "Sn 1.18 -1.72 0.09", "S 1.35 0.25 1.93", "Sn -2.64 -1.89 -0.23", "Sn 2.96 1.17 0.15", "S 3.19 -0.91 -1.35", "S -2.53 2.24 -1.20", "S -0.82 -2.85 1.27", "S -2.80 -0.01 1.61"]}, {"charge": -2, "method": "HSE06", "net_spin_μB": 0, "structure": "One S lies 0.27 Å outwards and 1.12 Å sideways from a site of S, with 1 C at 1.79 Å and 1 Sn at 2.63 Å. From it, that site's other neighbours are 2 Sn at 3.02 and 3.33 Å. One C lies 0.96 Å from the sheet's middle plane, bridging two atoms, with 2 S at 1.75 and 1.79 Å and 2 Sn at 2.19 and 2.29 Å. Of the host's atoms, these have drawn apart: S–Sn from 2.56 to 3.30 Å and S–Sn from 2.56 to 3.35 Å. The sheet bends by 0.2 Å across the cell.", "Bader_charges_e": ["S -0.35", "C -0.79"], "one_electron_levels_in_the_gap_eV": {"HSE06": ["0.11: filled, 92% on S, 8% on Sn", "0.18: filled, 92% on S, 7% on Sn", "0.26: filled, 85% on S, 8% on Sn, 7% on C", "0.31: filled, 87% on S, 8% on Sn, 5% on C", "1.06: filled, 72% on S, 20% on Sn, 8% on C", "1.60: filled, 68% on S, 28% on Sn"], "r²SCAN+rVV10 with spin–orbit coupling": ["0.10 (×2): filled", "0.17 (×2): filled", "0.24 (×2): filled", "0.30 (×2): filled", "1.02 (×2): filled", "1.50 (×2): filled"]}, "charge_correction_eV": 2.36, "nearest_atoms": ["S 0.34 0.04 -1.65", "C -0.71 -1.20 -0.90", "S -1.90 -1.93 -1.94", "Sn -1.48 0.01 0.75", "Sn 0.36 3.15 -0.46", "Sn 0.48 -2.87 0.14", "Sn 2.26 0.05 0.14", "S 2.50 -2.07 -1.31", "S 0.63 -0.86 1.92", "Sn -3.34 -3.05 -0.20", "S -3.24 1.08 -1.28", "S 2.31 2.21 1.36", "S -1.53 -4.02 1.31", "S 4.04 1.07 -1.47", "S -3.49 -1.15 1.57", "S -1.51 2.27 1.59", "S 2.46 4.44 -1.74", "S -1.78 4.43 -1.65"]}], "lowest_neutral_shapes_of_the_search": [{"method": "r²SCAN+rVV10, roughly, in the small cell", "above_the_lowest_eV": 0.0, "net_spin_μB": 0, "structure": "One C lies 1.01 Å from the sheet's middle plane, bridging two atoms, with 2 S at 1.75 and 1.83 Å and 2 Sn at 2.18 and 2.29 Å. Of the host's atoms, these have drawn apart: S–Sn from 2.57 to 3.30 Å, S–Sn from 2.57 to 3.34 Å and S–Sn from 2.57 to 3.75 Å. The sheet bends by 0.2 Å across the cell."}, {"method": "r²SCAN+rVV10, roughly, in the small cell", "above_the_lowest_eV": 0.16, "net_spin_μB": 0, "structure": "One C lies 1.07 Å from the sheet's middle plane, bridging two atoms, with 2 S at 1.71 Å and 1 Sn at 2.10 Å. Of the host's atoms, these have drawn apart: S–Sn from 2.57 to 3.20 Å, S–Sn from 2.57 to 3.21 Å and S–Sn from 2.57 to 3.38 Å. The sheet bends by 0.1 Å across the cell."}, {"method": "r²SCAN+rVV10, roughly, in the small cell", "above_the_lowest_eV": 0.25, "net_spin_μB": 0, "structure": "One Sn lies 1.22 Å along the normal from a site of Sn, with 1 C at 2.17 Å and 3 S at 2.37 and 2.42 (×2) Å. From it, that site's other neighbours are 3 S at 3.20, 3.28 and 3.31 Å. One C lies 0.94 Å along the normal and 0.12 Å sideways from a site of Sn, with 3 S at 1.79, 1.85 and 1.87 Å and 1 Sn at 2.17 Å. Around a taken site of Sn, S–S has closed from 3.66 to 2.92 Å, S–S has closed from 3.66 to 3.04 Å and S–S has closed from 3.66 to 3.07 Å."}, {"method": "r²SCAN+rVV10, roughly, in the small cell", "above_the_lowest_eV": 0.32, "net_spin_μB": 0, "structure": "One Sn lies 1.24 Å along the normal from a site of Sn, with 1 C at 2.17 Å and 3 S at 2.38 and 2.40 (×2) Å. From it, that site's other neighbours are 3 S at 3.24 (×2) and 3.30 Å. One C lies 0.92 Å along the normal from a site of Sn, with 3 S at 1.79 and 1.85 (×2) Å and 1 Sn at 2.17 Å. Around a taken site of Sn, S–S has closed from 3.66 to 2.96 Å, S–S has closed from 3.66 to 2.97 Å and S–S has closed from 3.66 to 3.06 Å."}], "the_same_neutral_atoms_as_another_defect": {"lower_by_eV": {"HSE06": 0.48, "r²SCAN+rVV10": 0.56}, "method": "HSE06", "net_spin_μB": 0, "structure": "One S lies 1.24 Å outwards and 0.34 Å sideways from a site of S, with 1 C at 1.58 Å. From it, that site's other neighbours are 3 Sn at 3.45 (×2) and 3.65 Å. One C lies 0.18 Å inwards and 0.39 Å sideways from a site of S, with 1 S at 1.58 Å and 2 Sn at 2.25 Å."}, "run_times": ["r²SCAN+rVV10 single point in our DFT code (36 atoms): 12 s on 4 vCPUs (AMD EPYC).", "r²SCAN+rVV10 rough relaxations of the search, up to eight in turn, in our DFT code, 17 runs (37 atoms): 32 to 752 s each on 4 vCPUs (AMD EPYC, Intel Xeon).", "relaxations with a learned potential, and not DFT (37 atoms): 10 s on one shared H100.", "relaxations with the learned potential PET-MAD, and not DFT (37 atoms): 74 s on 16 vCPUs (Intel Xeon).", "r²SCAN+rVV10 single point in our DFT code, 7 runs (108 to 109 atoms): 27 to 190 s each on 16 vCPUs (AMD EPYC, Intel Xeon).", "r²SCAN+rVV10 relaxation in our DFT code, 14 runs (109 atoms): 74 to 230 s each on 16 vCPUs (AMD EPYC, Intel Xeon).", "HSE06 single point in our DFT code (108 atoms): 14 s on one H100.", "HSE06 relaxation in our DFT code, 14 runs (109 atoms): 11 to 20 s each on one H200.", "r²SCAN+rVV10 search for a lower electronic state in our DFT code, 7 runs (109 atoms): 99 to 380 s each on 16 vCPUs (AMD EPYC, Intel Xeon).", "HSE06 search for a lower electronic state in our DFT code, 6 runs (109 atoms): 24 to 30 s each on one H200.", "screened hybrid single point in our DFT code (108 atoms): 26 s on one H200.", "screened hybrid single point with a search for a lower electronic state in our DFT code, 5 runs (109 atoms): 32 to 80 s each on one H200.", "rev-vdW-DF2 single point in our DFT code (108 atoms): 23 s on 16 vCPUs (AMD EPYC).", "rev-vdW-DF2 relaxation with a search for a lower electronic state in our DFT code, 5 runs (109 atoms): 45 to 201 s each on 16 vCPUs (AMD EPYC, Intel Xeon).", "r²SCAN+rVV10 spin–orbit single point in our DFT code (108 atoms): 13 s on one H200.", "r²SCAN+rVV10 spin–orbit single point with a search for a lower electronic state in our DFT code, 5 runs (109 atoms): 10 to 22 s each on one H200.", "HSE06 search for a lower electronic state in our DFT code (109 atoms): 2,024 s on 16 vCPUs (Intel Xeon)."]}